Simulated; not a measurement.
{"material": "amorphous SiO₂/largely crystalline HfO₂ with an oxide layer of 75% Al and 25% Ce", "family": "dipole layers between amorphous silica and largely crystalline hafnia", "design": {"dopant": "Al", "codopant": "Ce", "share": 25}, "added_cations_1e14_per_cm2": {"Al": 5.44, "Ce": 1.81}, "method": "Learned potentials made this structure. NEP89 quenched the two films, and PET-MAD relaxed them, and then, with every mass set to 25 u, melted the middle of the stack at 5000 K, held it at 3200 K for 4.5 ps, cooled it to 1400 K in 9 ps and then to 100 K, and relaxed it. r²SCAN at 500 eV (PAW, Γ point, dipole correction) then relaxed it for up to 12 steps, towards 0.12 eV/Å. Atoms tagged 0 stayed where the potentials put them, and those tagged 2 moved as one body. The undoped stacks' and crystalline oxides' values were calculated beforehand in the DFT code, with the same PAW files. A threshold shift is the vacuum step of a blank, which is the same stack with a layer of HfO₂, less this stack's.", "check_against_measurements": "This method missed its check: for six elements, differences between mean shifts were 0.32 V off, where 0.25 was allowed and predicting no change gives 0.44. That supports a large change's direction, and not its size. The other quantities are unchecked. Measured with Al alone, in other stacks: +40 mV for each 10¹⁴/cm² (Suarez-Segovia et al., IEEE Electron Device Letters), and +0.12 V for 0.56 nm of its oxide (Zheng et al., IEEE Transactions on Electron Devices, 2022). No measured shift was compared for Ce.", "limits": "There is no silicon channel, gate metal or fixed charge, and the layer was put at the interface by hand. The potentials have no explicit long-range electrostatics. PET-MAD's energies favour large dipoles more than r²SCAN's do, so it probably exaggerates differences between layers. The slab's free faces can set its gap. The melt's height is fixed by an assumed volume for each oxide, which the added thickness mostly repeats.", "note": "This is one small glass. Its step scatters from glass to glass by 0.6 to 1.2 V, depending on the layer, so only the mean of many is a prediction. A state's shares are as the DFT code divides it among the atoms, and another division would give other shares.", "zero_of_the_shifts": "The blank only adds HfO₂ to HfO₂, which should shift nothing, yet its vacuum step lies 0.26 ± 0.05 V from that of the stack with no layer, for an unknown cause. So the zero of these shifts is unsure by about that much, and those from the blank were mostly more negative than the measured ones. This layer's mean shift is negative from the blank and positive from the stack with no layer, so the calculation doesn't show which way it moves a threshold.", "threshold_shift_of_all_cells_V": {"mean": -0.021, "standard_error": 0.073, "cells": 122, "mean_from_the_stack_with_no_layer": 0.248}, "r2SCAN": {"vacuum_step_hafnia_less_silica_eV": -1.632, "slab_gap_eV": 1.622, "highest_filled_state_shares": {"O": 0.94, "Si": 0.02, "Hf": 0.0, "Al": 0.01, "Ce": 0.03}, "lowest_empty_state_shares": {"O": 0.03, "Si": 0.0, "Hf": 0.0, "Al": 0.0, "Ce": 0.97}, "threshold_shift_V": -0.19, "largest_force_left_eV_per_angstrom": 0.333, "dopants": {"Al": {"effective_coordination_number": 4.18, "oxygen_bond_angstrom": 1.797, "share_of_its_oxygens_on_Si": 0.65, "share_of_its_oxygens_on_Hf": 0.35}, "Ce": {"effective_coordination_number": 4.37, "oxygen_bond_angstrom": 2.194, "share_of_its_oxygens_on_Si": 0.4, "share_of_its_oxygens_on_Hf": 0.4}}, "Si_O_Si_bridges": 38, "oxygens_on_one_Si": 20, "O_O_bonds": 0}, "structure_from_the_learned_potentials": {"cell_angstrom": [10.5, 10.5, 29.0], "elements": "O O Si O O O O O O Si Si Si Si O O Si O Si O O O Si Si O O Si O O Si O O O O Si O Si Si O O Si O O O O O O O O Si O O O Si O O O O Si Si Si Si O Si Si O O O O O Si O O Hf O O Hf O Hf Hf O O O Hf Hf O O Hf O Hf O Hf O O O Hf O Hf O O O O O Hf O O O O O O O O O O O O O O O O Hf O O Hf Hf O O O Hf O O Hf Hf O O O Hf O O Hf Hf O Hf Hf Hf Al O O O Al Al O O Ce O O Ce O O Al O Al O Al O O", "tags": "110010010100100011101110111010101001111001101001011001010110000100111010212121212121211122222212111112212222111211112111111211222211222212212122111111111111111111111", "positions_angstrom": [[8.541, 4.212, 11.442], [4.136, 8.394, 10.074], [0.344, 5.976, 6.419], [9.718, 9.804, 5.608], [0.865, 5.971, 12.018], [4.152, 6.838, 8.106], [7.251, 0.693, 5.492], [6.576, 2.622, 10.309], [0.529, 8.757, 7.727], [6.871, 9.775, 11.576], [0.458, 9.596, 9.099], [3.5, 6.407, 6.679], [4.239, 6.269, 16.799], [6.832, 5.11, 6.969], [0.654, 3.058, 8.151], [5.507, 4.121, 6.838], [6.778, 10.338, 10.014], [9.527, 8.286, 11.521], [7.854, 5.592, 9.332], [6.113, 8.684, 8.112], [1.436, 2.207, 10.523], [4.983, 2.874, 9.805], [7.865, 5.662, 10.946], [4.323, 5.068, 6.222], [10.473, 8.568, 12.748], [2.906, 9.542, 14.011], [9.828, 5.839, 14.376], [5.189, 3.599, 8.346], [0.311, 2.083, 9.393], [5.562, 2.706, 5.966], [6.414, 5.658, 11.564], [8.28, 10.356, 7.695], [6.493, 0.139, 12.899], [6.818, 10.139, 8.379], [4.544, 0.043, 5.576], [2.596, 1.002, 10.703], [0.565, 5.384, 13.426], [5.942, 8.469, 11.771], [10.093, 8.673, 10.037], [5.759, 1.071, 6.129], [3.595, 9.379, 7.726], [3.494, 9.301, 12.512], [3.992, 1.536, 9.904], [9.48, 6.137, 7.349], [6.589, 3.55, 18.69], [8.721, 3.647, 7.7], [3.735, 7.748, 5.717], [1.92, 10.061, 10.226], [0.486, 8.895, 6.092], [9.262, 2.198, 9.855], [8.777, 6.866, 11.428], [1.92, 6.02, 6.897], [4.563, 8.34, 8.53], [8.409, 1.98, 12.302], [1.916, 9.595, 5.648], [4.295, 3.95, 10.769], [0.292, 7.362, 5.523], [4.353, 8.24, 11.659], [7.159, 0.235, 14.401], [8.717, 0.44, 6.224], [3.476, 9.358, 6.098], [0.119, 4.393, 5.941], [10.071, 3.192, 6.935], [8.089, 2.644, 10.884], [9.642, 1.796, 6.222], [0.574, 0.648, 8.723], [7.974, 3.758, 14.467], [1.371, 9.991, 14.442], [6.544, 9.724, 15.601], [8.234, 5.179, 7.836], [8.394, 9.41, 11.736], [5.866, 0.78, 7.725], [6.7, 5.905, 21.981], [6.276, 1.502, 15.052], [4.951, 7.018, 21.69], [6.779, 8.42, 17.295], [6.699, 4.532, 23.453], [4.956, 4.972, 19.308], [1.452, 3.241, 23.081], [0.412, 6.821, 17.219], [3.202, 4.532, 23.452], [6.621, 1.024, 19.734], [8.451, 8.492, 23.077], [2.97, 2.944, 17.471], [1.454, 9.747, 21.494], [3.379, 0.285, 19.857], [8.372, 4.98, 19.077], [1.601, 9.732, 17.35], [3.2, 5.905, 21.979], [3.2, 9.782, 23.453], [10.201, 0.658, 21.977], [10.201, 4.535, 23.454], [3.201, 2.091, 23.508], [6.701, 7.341, 23.506], [0.85, 3.453, 19.658], [1.452, 4.496, 21.497], [9.198, 6.515, 16.101], [10.324, 5.548, 19.831], [4.01, 6.75, 12.27], [4.81, 1.745, 17.294], [4.643, 6.325, 15.281], [8.449, 4.496, 21.498], [8.451, 3.241, 23.081], [10.109, 0.444, 19.838], [10.201, 2.093, 23.505], [3.2, 7.341, 23.504], [4.951, 1.77, 21.691], [10.201, 7.344, 23.505], [8.16, 1.884, 17.051], [1.622, 1.888, 18.638], [0.216, 8.314, 19.494], [8.449, 9.746, 21.493], [5.034, 9.628, 17.577], [8.316, 9.805, 18.1], [7.41, 7.222, 15.904], [6.564, 8.564, 19.54], [8.45, 7.021, 21.69], [3.219, 5.824, 19.891], [6.712, 5.75, 19.955], [8.457, 1.293, 18.838], [1.679, 4.458, 18.236], [4.071, 3.112, 19.354], [1.518, 6.701, 18.919], [6.7, 0.656, 21.981], [3.868, 10.391, 14.97], [9.434, 3.103, 19.29], [10.2, 9.784, 23.447], [1.452, 8.492, 23.077], [4.95, 9.743, 21.496], [1.452, 1.773, 21.69], [8.709, 8.596, 19.613], [1.496, 10.092, 19.252], [4.952, 4.494, 21.495], [6.702, 2.091, 23.507], [6.702, 9.782, 23.452], [4.951, 8.489, 23.079], [2.777, 8.329, 19.415], [8.451, 1.772, 21.689], [3.2, 0.656, 21.981], [1.436, 8.26, 16.106], [1.45, 7.021, 21.689], [4.605, 9.13, 19.466], [10.2, 5.907, 21.981], [4.952, 3.24, 23.079], [5.109, 0.314, 16.119], [4.264, 4.673, 17.298], [8.758, 0.119, 14.373], [4.147, 4.523, 13.385], [4.82, 5.144, 11.877], [10.129, 9.552, 14.136], [10.036, 8.39, 15.485], [2.806, 6.947, 17.155], [6.963, 3.346, 16.128], [0.249, 3.683, 13.329], [8.396, 7.051, 18.388], [2.554, 3.021, 13.526], [1.943, 5.344, 14.357], [5.309, 6.855, 17.908], [9.027, 3.385, 13.148], [2.599, 2.663, 15.573], [3.44, 6.246, 13.991], [2.76, 7.947, 14.53], [5.463, 2.12, 18.941], [8.513, 4.788, 17.107], [2.862, 1.278, 12.313]]}, "structure_after_r2SCAN": {"cell_angstrom": [10.5, 10.5, 29.0], "elements": "O O Si O O O O O O Si Si Si Si O O Si O Si O O O Si Si O O Si O O Si O O O O Si O Si Si O O Si O O O O O O O O Si O O O Si O O O O Si Si Si Si O Si Si O O O O O Si O O Hf O O Hf O Hf Hf O O O Hf Hf O O Hf O Hf O Hf O O O Hf O Hf O O O O O Hf O O O O O O O O O O O O O O O O Hf O O Hf Hf O O O Hf O O Hf Hf O O O Hf O O Hf Hf O Hf Hf Hf Al O O O Al Al O O Ce O O Ce O O Al O Al O Al O O", "tags": "110010010100100011101110111010101001111001101001011001010110000100111010212121212121211122222212111112212222111211112111111211222211222212212122111111111111111111111", "positions_angstrom": [[8.595, 4.147, 11.439], [4.138, 8.419, 10.059], [0.344, 5.976, 6.419], [9.718, 9.804, 5.608], [1.493, 4.858, 12.232], [4.152, 6.838, 8.106], [7.251, 0.693, 5.492], [6.61, 2.557, 10.285], [0.529, 8.757, 7.727], [6.91, 9.669, 11.536], [0.458, 9.596, 9.099], [3.5, 6.407, 6.679], [4.39, 6.169, 16.67], [6.832, 5.11, 6.969], [0.654, 3.058, 8.151], [5.507, 4.121, 6.838], [6.854, 10.298, 10.013], [9.566, 8.208, 11.458], [7.837, 5.554, 9.336], [6.113, 8.684, 8.112], [1.475, 2.15, 10.511], [5.018, 2.811, 9.776], [7.914, 5.591, 10.947], [4.323, 5.068, 6.222], [10.634, 8.441, 12.592], [3.018, 9.539, 13.947], [9.788, 5.77, 14.015], [5.189, 3.599, 8.346], [0.323, 2.078, 9.388], [5.562, 2.706, 5.966], [6.472, 5.594, 11.586], [8.28, 10.356, 7.695], [6.552, 0.06, 12.829], [6.818, 10.139, 8.379], [4.544, 0.043, 5.576], [2.629, 0.91, 10.587], [0.688, 5.075, 13.624], [6.001, 8.352, 11.69], [10.008, 8.694, 9.973], [5.759, 1.071, 6.129], [3.595, 9.379, 7.726], [3.604, 9.283, 12.452], [4.002, 1.48, 9.781], [9.48, 6.137, 7.349], [6.716, 3.385, 18.525], [8.721, 3.647, 7.7], [3.735, 7.748, 5.717], [1.903, 9.975, 10.156], [0.486, 8.895, 6.092], [9.282, 2.16, 9.864], [8.965, 6.719, 11.356], [1.92, 6.02, 6.897], [4.563, 8.34, 8.53], [8.442, 1.943, 12.326], [1.916, 9.595, 5.648], [4.345, 3.815, 10.843], [0.292, 7.362, 5.523], [4.403, 8.182, 11.62], [7.306, 0.124, 14.291], [8.717, 0.44, 6.224], [3.476, 9.358, 6.098], [0.119, 4.393, 5.941], [10.071, 3.192, 6.935], [8.111, 2.585, 10.898], [9.642, 1.796, 6.222], [0.574, 0.648, 8.723], [7.81, 3.855, 14.338], [1.468, 9.938, 14.297], [6.686, 9.586, 15.449], [8.234, 5.179, 7.836], [8.402, 9.236, 11.802], [5.866, 0.78, 7.725], [6.888, 5.748, 21.788], [6.444, 1.386, 14.949], [5.14, 6.862, 21.497], [6.937, 8.292, 17.144], [6.887, 4.376, 23.26], [5.123, 4.812, 19.142], [1.641, 3.085, 22.888], [0.499, 6.611, 17.07], [3.39, 4.376, 23.258], [6.786, 0.886, 19.55], [8.64, 8.335, 22.884], [3.118, 2.834, 17.183], [1.642, 9.59, 21.301], [3.579, 0.15, 19.657], [8.571, 4.836, 18.892], [1.708, 9.461, 17.18], [3.388, 5.748, 21.785], [3.389, 9.626, 23.26], [10.39, 0.502, 21.784], [10.389, 4.378, 23.26], [3.39, 1.935, 23.314], [6.89, 7.185, 23.312], [1.054, 3.255, 19.442], [1.641, 4.34, 21.304], [9.294, 6.349, 15.894], [10.497, 5.394, 19.656], [4.017, 6.697, 12.182], [4.955, 1.645, 17.121], [4.773, 6.321, 15.159], [8.638, 4.34, 21.305], [8.64, 3.084, 22.887], [10.309, 0.315, 19.649], [10.39, 1.937, 23.312], [3.389, 7.184, 23.31], [5.14, 1.613, 21.497], [10.39, 7.188, 23.312], [8.277, 1.754, 16.888], [1.803, 1.716, 18.37], [0.376, 8.157, 19.34], [8.638, 9.59, 21.3], [5.218, 9.534, 17.438], [8.49, 9.649, 17.932], [7.526, 7.068, 15.757], [6.744, 8.419, 19.378], [8.639, 6.864, 21.496], [3.388, 5.672, 19.715], [6.899, 5.581, 19.768], [8.624, 1.145, 18.64], [1.848, 4.299, 18.047], [4.196, 2.984, 19.179], [1.665, 6.554, 18.762], [6.889, 0.499, 21.787], [3.977, 10.383, 14.893], [9.626, 2.954, 19.07], [10.389, 9.628, 23.253], [1.641, 8.335, 22.884], [5.139, 9.586, 21.303], [1.641, 1.616, 21.497], [8.882, 8.431, 19.44], [1.676, 9.94, 19.046], [5.14, 4.338, 21.302], [6.89, 1.935, 23.313], [6.89, 9.626, 23.259], [5.14, 8.332, 22.886], [2.945, 8.181, 19.266], [8.639, 1.616, 21.496], [3.389, 0.499, 21.788], [1.548, 7.983, 15.934], [1.639, 6.865, 21.495], [4.778, 8.96, 19.297], [10.388, 5.75, 21.788], [5.14, 3.084, 22.886], [5.274, 0.208, 15.99], [4.469, 4.557, 17.107], [8.901, -0.015, 14.248], [4.133, 4.541, 13.381], [4.861, 5.101, 11.88], [10.277, 9.424, 14.006], [10.157, 8.196, 15.291], [2.936, 6.784, 17.045], [6.983, 3.245, 16.057], [0.192, 3.443, 13.761], [8.555, 6.903, 18.2], [2.574, 3.01, 13.124], [1.869, 5.64, 14.614], [5.434, 6.774, 17.788], [9.012, 3.362, 13.207], [2.778, 2.735, 15.289], [3.477, 6.206, 13.953], [2.945, 7.942, 14.435], [5.563, 1.953, 18.804], [8.654, 4.63, 16.921], [2.957, 1.148, 12.17]]}, "run_times": ["melt and quench of 2 cells with the learned potential PET-MAD, 64 runs (165 atoms): 2,062 to 5,563 s each on 4 vCPUs (AMD EPYC, Intel Xeon).", "r²SCAN relaxation, 128 runs (165 atoms): 349 to 7,947 s each on 16 vCPUs (AMD EPYC, Intel Xeon).", "HSE06 single point, 4 runs (165 atoms): 695 to 924 s each on 16 vCPUs (AMD EPYC)."]}